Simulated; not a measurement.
{"formula": "LiH", "space_group": "Fm-3m", "property": "point defect", "of": {"defect": "Ca on Li's site"}, "method": {"name": "r²SCAN supercell at one k-point, searched from several starting structures in PBEsol, corrected for its size, and set against HSE06's band edges", "program": "VASP 6.6.1, with our DFT code for the band edges and the permittivity, and pydefect 0.10.1 for the correction"}, "notes": ["Charges from +1 to −1 were calculated, in a supercell of 96 atoms whose images lie 9.8 Å apart. There, at one mean-value k-point, away from Γ, VASP relaxed nine defect structures with PBEsol, and then, with r²SCAN, the best at each charge that the defect held. A relaxation stops, often at its first step in the second functional, once it is predicted to gain under 4 meV more in the first or 8 meV in the second, and that gain is counted. One that runs out of steps may have up to 50 meV left. The size correction (after Kumagai and Oba) uses a static permittivity of 13.4.", "Aligned by the mean electrostatic potential, HSE06's valence-band top lies 0.40 eV below r²SCAN's, and its conduction-band bottom 0.07 eV below r²SCAN's, whose gap is 3.64 eV with the supercell's settings. Unless it is said below, a deep level stays put while those edges move, so its depth changes by that edge's shift.", "The remaining notes are on the crystal's structure and ground state.", "The gap in r²SCAN is typically 20 to 30% too narrow, by our tests."], "caution": "Some of these results are doubtful; see the notes after them.", "structure": {"cell": {"a": 4.005}, "sites": [["Li", "4a", 0, 0, 0], ["H", "4b", 0.5, 0.5, 0.5]], "relaxed_in": "r²SCAN", "starting_structure": "a measured one, of the deuterated compound, from the Crystallography Open Database"}, "values": {"host_band_gap_eV": 3.97, "stable_charges": [1, 0], "further_charges_may_be_stable": true, "transition_levels": [{"charges": "+1/0", "above_valence_band_eV": 3.88, "below_conduction_band_eV": 0.09, "kind": "probably a shallow donor"}], "formation_energy_with_fermi_level_at_valence_band_top_eV": {"+1": -1.56, "0": 2.32}, "formation_energy_with_fermi_level_in_mid_gap_eV": 0.42, "growth_for_these_energies": {"favours_the_defect": "most", "chemical_potentials_from_elements_at_0_K_eV": {"Ca": -0.14, "Li": 0.0}, "in_equilibrium_with": ["elemental Li", "solid CaH₂ from the Materials Project"]}, "unpaired_electrons": {"+1": 0, "0": 1}}, "ground_state": {"method": "r²SCAN", "program": "our DFT code", "energy_above_hull_meV_per_atom": 0, "magnetic_order": "none"}, "notes_on_the_results": {"notes": ["At a charge of 0 the electron has a wide orbital made of the band's own states, so that electron's energy is counted from the conduction-band bottom, and moves with it from r²SCAN to HSE06.", "At a charge of +1, it has 6 H at 2.15 Å, where Li had 6 H at 2.00 Å. At a charge of 0, with one unpaired electron, it has 6 H at 2.16 to 2.21 Å, where Li had 6 H at 2.00 Å.", "At a charge of −1 the extra electrons spread widely from each of the search's usual starting structures that settled in PBEsol, whose conduction band lies too low. So three distorted starting structures were relaxed again at a k-point where that band lies 0.77 eV higher. None gave a settled structure with those electrons localised in the gap. A DX centre isn't ruled out.", "H₂ is taken as no richer than at 1000 K and 1 bar, and all else is at 0 K. With the Fermi level less than 1.56 eV above the valence-band top its energy is below zero, so it would form until it had pushed the Fermi level back.", "The level (+1/0) is probably shallow, since nearly all of its depth is the correction for the cell's size. Only the nearest neighbours are listed, so longer bonds may be left out. HSE06 often makes so wide a gap too narrow, by a few tenths of an eV or, in the widest, by over 2 eV, so levels may lie further from one edge or both than is given, and one just inside the true gap may be missed. The edges' error also passes into the formation energies of charged states, and of those with a shallow or localised carrier.", "The remaining notes are on the crystal's structure and ground state.", "Its volume ends 5% smaller than in the measured structure from which it began, which is beyond the usual error."], "on_the_method": {"known_error": "Twenty donors' levels were 0.15 eV from measured ones on average, but the seven deeper than 0.1 eV were 0.4 off and the worst 1.4; formation energies were 0.5 eV off for Schottky and Frenkel pairs, nearly all in halides, and a like calculation of neutral oxygen vacancies was 0.8 eV off."}}, "run_times": {"this_property": ["Our DFT code, r²SCAN single point (2 atoms, 8×8×8 k-mesh): 3 s on 4 vCPUs (Intel Xeon).", "Our DFT code, HSE06 single point with band energies (2 atoms, 7×7×7 k-mesh, bands at 1 k-point): 3 s on 16 vCPUs (Intel Xeon).", "Our DFT code, r²SCAN single point with band energies (2 atoms, 10×10×10 k-mesh, bands at 4 k-points): 3 s on 4 vCPUs (Intel Xeon).", "Our DFT code, r²SCAN DFPT Γ-point phonons, permittivity and Born charges with their ground state (2 atoms, 8×8×8 k-mesh, 12×12×12 k-mesh for the density and further k-points of its own for the field's response): 8 s on 4 vCPUs (Intel Xeon).", "pydefect, finite-size charge corrections, 8 runs: 2 s each on 4 vCPUs (Intel Xeon), summing to 16 s.", "Its runs, timed or not, include those on the perfect crystal, and any on an element, but not those behind its hull of competing phases."]}}